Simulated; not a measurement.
{"material": "amorphous Y₀.₇Sr₀.₃O₁.₃₅ on 4H-SiC", "family": "amorphous insulators on GaN and silicon carbide", "design": {"channel": "4H-SiC", "host": "Y", "guest": "Sr", "share": 0.3, "nitrogen": 0}, "what": "one cell of amorphous Y₀.₇Sr₀.₃O₁.₃₅", "formula": "Sr13Y30O58", "method": "Quenched from the melt with the learned potential PET-MAD, which also gave the vibrations, and relaxed with its cell in r²SCAN (our DFT code). The gap with vibrations is from one snapshot, so its difference from the gap at rest is noisy. A gap is at Γ. It passes over one filled level for every 20 anions, and up to as many empty ones that are spread over fewer than ten atoms. The optical permittivity is from r²SCAN in VASP.", "check_against_measurements": {"summary": "Barriers for holes were compared with 18 photoemission values from three groups, mostly of simple oxides on GaN. A change of insulator within one group's values was 0.63 eV off, against 1.03 eV for predicting no change, but among the metal oxides alone it was hardly better than predicting no change. Barriers for electrons failed the same check (1.6 eV off, no better than no change), and oxynitrides, the interface's own dipole and the other properties are unchecked.", "properties": {"barrier for holes": {"bar": "missed, with an error in a change of 0.63 eV, where 0.5 was allowed and predicting no change gives 1.03", "least_change_taken_as_resolved": "0.65 eV"}}, "failed": {"barrier for electrons": "an error in a change of 1.63 eV, against a bar of 0.50 and 1.60 for predicting no change"}}, "known_limit": "Against 12 measured cases on GaN and SiC, ten of this method's conduction edges were within about 0.8 eV, as often high as low. MgO's was about 3 eV too low, and that of an oxide of Al and Ti 1.5 eV too high. So a change in the barrier for electrons between insulators was no better than predicting none.", "caveats": ["By our own rule, a cell is partly crystallised if its cations' strongest Bragg peak is over half a perfect crystal's. Glassy ones have 0.15 to 0.4 of it, and some lie between.", "The hybrid's gaps of these glasses can miss those of real films by about 2 eV either way. Silica's is 9.9 eV against a measured 8.9 (Afanas'ev and Stesmans, 2000), and MgO's barriers on GaN are 2.3 eV for holes and 0.1 for electrons, against a measured 1.2 and 2.8 (Supardan and colleagues, 2019)."], "quench_ps": 13.8, "partly_crystallised": false, "density_g_cm3": 4.756, "optical_permittivity_zz": 3.618, "gap_ev": {"r2scan": 3.604, "hse06": 4.553, "dielectric_dependent_pbe0": 5.509, "dielectric_dependent_pbe0_with_vibrations": 5.27}, "cations": {"Sr": {"anions_around": 5.923, "median_bond_angstrom": 2.522}, "Y": {"anions_around": 5.667, "median_bond_angstrom": 2.265}}, "largest_force_left_ev_angstrom": 0.028, "structure_from_learned_potential": {"lattice_angstrom": [[11.861, 0.0, 0.0], [0.0, 11.861, 0.0], [0.0, 0.0, 11.861]], "sites_fractional": [["O", 0.7337, 0.7426, 0.7714], ["Sr", 0.4515, 0.3795, 0.5146], ["Y", 0.4897, 0.0739, 0.7612], ["O", 0.2969, 0.4248, 0.6396], ["Sr", 0.8407, 0.7961, 0.4634], ["O", 0.0814, 0.3219, 0.7235], ["O", 0.6646, 0.7162, 0.5324], ["Sr", 0.9046, 0.2381, 0.7452], ["O", 0.4897, 0.7022, 0.2705], ["O", 0.6299, 0.4731, 0.6423], ["Y", 0.5667, 0.7932, 0.6985], ["O", 0.5318, 0.4545, 0.1118], ["O", 0.2824, 0.3858, 0.9531], ["O", 0.894, 0.0591, 0.1659], ["Y", 0.9508, 0.065, 0.5157], ["Y", 0.6656, 0.3426, 0.2401], ["O", 0.5664, 0.45, 0.3536], ["O", 0.0044, 0.9072, 0.3883], ["Y", 0.0413, 0.7553, 0.1039], ["O", 0.953, 0.81, 0.6457], ["O", 0.3459, 0.2299, 0.4231], ["Y", 0.9258, 0.341, 0.4543], ["O", 0.6187, 0.7513, 0.023], ["Y", 0.151, 0.009, 0.7384], ["O", 0.5614, 0.1912, 0.9052], ["O", 0.5256, 0.9866, 0.3865], ["O", 0.6345, 0.0473, 0.1245], ["O", 0.098, 0.9267, 0.1172], ["O", 0.1973, 0.832, 0.7376], ["O", 0.7955, 0.9915, 0.4561], ["Y", 0.0462, 0.7248, 0.7983], ["Y", 0.5653, 0.9188, 0.0061], ["Y", 0.1964, 0.5287, 0.0619], ["O", 0.6402, 0.9718, 0.695], ["O", 0.9471, 0.8458, 0.9056], ["O", 0.0063, 0.183, 0.3739], ["O", 0.3163, 0.0903, 0.7047], ["Y", 0.5371, 0.5893, 0.9606], ["O", 0.3435, 0.5472, 0.4199], ["Y", 0.7876, 0.5583, 0.7208], ["Y", 0.5541, 0.8079, 0.4105], ["O", 0.156, 0.6539, 0.2089], ["O", 0.1839, 0.5955, 0.7612], ["O", 0.1031, 0.4002, 0.4612], ["Y", 0.7522, 0.0055, 0.2727], ["Sr", 0.323, 0.676, 0.5785], ["O", 0.9508, 0.044, 0.7102], ["Y", 0.7288, 0.1515, 0.0007], ["Y", 0.6134, 0.3398, 0.7628], ["Sr", 0.2607, 0.0502, 0.06], ["O", 0.0308, 0.432, 0.0429], ["Y", 0.1085, 0.8296, 0.517], ["Y", 0.4834, 0.0782, 0.238], ["O", 0.7185, 0.5622, 0.9648], ["Y", 0.3293, 0.4891, 0.8008], ["O", 0.7566, 0.9764, 0.9276], ["O", 0.1458, 0.7065, 0.9649], ["Y", 0.4479, 0.3236, 0.011], ["Y", 0.4329, 0.5311, 0.2599], ["O", 0.1199, 0.6397, 0.5181], ["O", 0.1271, 0.0677, 0.9092], ["O", 0.872, 0.6981, 0.1118], ["O", 0.2652, 0.0448, 0.28], ["Y", 0.969, 0.0151, 0.9921], ["Sr", 0.7071, 0.5269, 0.4699], ["O", 0.4549, 0.8332, 0.5675], ["O", 0.9172, 0.5962, 0.8473], ["Sr", 0.3393, 0.0047, 0.4864], ["O", 0.2649, 0.8196, 0.4312], ["Y", 0.7963, 0.7318, 0.9486], ["Sr", 0.6525, 0.1164, 0.5149], ["Y", 0.0923, 0.4874, 0.634], ["Sr", 0.6915, 0.6642, 0.1918], ["Sr", 0.9474, 0.2712, 0.1731], ["Sr", 0.1132, 0.2737, 0.9306], ["O", 0.4534, 0.9, 0.8557], ["O", 0.3913, 0.212, 0.1445], ["O", 0.4237, 0.9415, 0.1185], ["Y", 0.0753, 0.034, 0.2687], ["Sr", 0.3073, 0.8148, 0.2379], ["O", 0.7146, 0.8258, 0.302], ["O", 0.8184, 0.4057, 0.3217], ["Y", 0.2562, 0.252, 0.2666], ["O", 0.1349, 0.0226, 0.5532], ["O", 0.2636, 0.4392, 0.2181], ["O", 0.498, 0.4322, 0.8658], ["O", 0.8421, 0.2163, 0.5547], ["Sr", 0.2164, 0.2418, 0.5845], ["Y", 0.1733, 0.5452, 0.3659], ["O", 0.7848, 0.3866, 0.8113], ["O", 0.7588, 0.3196, 0.0817], ["O", 0.6486, 0.1769, 0.309], ["Y", 0.3126, 0.7596, 0.8737], ["O", 0.3572, 0.6206, 0.0016], ["O", 0.4384, 0.6594, 0.781], ["Y", 0.8572, 0.448, 0.9698], ["Y", 0.8206, 0.9199, 0.752], ["O", 0.908, 0.1902, 0.9522], ["O", 0.1267, 0.1859, 0.1455], ["O", 0.539, 0.2174, 0.6515], ["O", 0.8959, 0.4923, 0.5843]]}, "structure_after_r2scan": {"lattice_angstrom": [[11.807, -0.02, -0.402], [-0.02, 11.678, 0.41], [-0.402, 0.41, 12.016]], "sites_fractional": [["O", 0.7163, 0.7528, 0.7654], ["Sr", 0.4389, 0.3782, 0.5126], ["Y", 0.4893, 0.0915, 0.7641], ["O", 0.293, 0.4397, 0.6331], ["Sr", 0.8942, 0.7378, 0.4357], ["O", 0.0686, 0.319, 0.7129], ["O", 0.7328, 0.7016, 0.5338], ["Sr", 0.8857, 0.2373, 0.7315], ["O", 0.553, 0.6668, 0.3184], ["O", 0.6091, 0.4966, 0.6332], ["Y", 0.5429, 0.8101, 0.7357], ["O", 0.5302, 0.4406, 0.1106], ["O", 0.2793, 0.3902, 0.9537], ["O", 0.9002, 0.0619, 0.1521], ["Y", 0.9483, 0.0674, 0.5099], ["Y", 0.6588, 0.3373, 0.2309], ["O", 0.5414, 0.4072, 0.3458], ["O", 0.999, 0.9198, 0.3969], ["Y", 0.0494, 0.7566, 0.0898], ["O", 0.9555, 0.7838, 0.6386], ["O", 0.3305, 0.2257, 0.4364], ["Y", 0.9086, 0.3494, 0.4375], ["O", 0.6149, 0.7521, 0.0174], ["Y", 0.1469, 0.0182, 0.7471], ["O", 0.5602, 0.1921, 0.9085], ["O", 0.5211, 0.9754, 0.3976], ["O", 0.6476, 0.0386, 0.1352], ["O", 0.1036, 0.926, 0.1255], ["O", 0.1945, 0.8395, 0.757], ["O", 0.7868, 0.9685, 0.497], ["Y", 0.0449, 0.7183, 0.8051], ["Y", 0.5712, 0.9227, 0.0147], ["Y", 0.2003, 0.5233, 0.066], ["O", 0.6142, 0.9815, 0.6859], ["O", 0.9645, 0.8364, 0.9179], ["O", 0.9746, 0.1804, 0.3562], ["O", 0.3116, 0.106, 0.7148], ["Y", 0.5364, 0.5846, 0.974], ["O", 0.3462, 0.5639, 0.4012], ["Y", 0.7789, 0.5862, 0.6883], ["Y", 0.6056, 0.8064, 0.4318], ["O", 0.1631, 0.6531, 0.206], ["O", 0.1555, 0.5845, 0.7501], ["O", 0.0873, 0.399, 0.4547], ["Y", 0.7806, 0.0084, 0.2792], ["Sr", 0.3384, 0.6621, 0.5658], ["O", 0.9429, 0.0318, 0.7012], ["Y", 0.7359, 0.148, 0.0055], ["Y", 0.6043, 0.3623, 0.7596], ["Sr", 0.2593, 0.0518, 0.0676], ["O", 0.0294, 0.4364, 0.0362], ["Y", 0.1154, 0.8372, 0.5377], ["Y", 0.5022, 0.0608, 0.2372], ["O", 0.7209, 0.5672, 0.9935], ["Y", 0.3134, 0.4953, 0.7963], ["O", 0.7549, 0.9649, 0.9472], ["O", 0.1596, 0.6907, 0.9647], ["Y", 0.45, 0.3152, 0.0044], ["Y", 0.4362, 0.5353, 0.2485], ["O", 0.1057, 0.6461, 0.4892], ["O", 0.1224, 0.0734, 0.9117], ["O", 0.8803, 0.7184, 0.1122], ["O", 0.2708, 0.0384, 0.2855], ["Y", 0.9601, 0.0106, 0.982], ["Sr", 0.6735, 0.5234, 0.4501], ["O", 0.4925, 0.7851, 0.5722], ["O", 0.8961, 0.6088, 0.8434], ["Sr", 0.3452, 0.0147, 0.4892], ["O", 0.2655, 0.8309, 0.4565], ["Y", 0.7942, 0.749, 0.9433], ["Sr", 0.6454, 0.1211, 0.512], ["Y", 0.072, 0.4928, 0.6157], ["Sr", 0.7154, 0.6632, 0.1925], ["Sr", 0.9537, 0.2764, 0.1642], ["Sr", 0.1014, 0.2815, 0.9216], ["O", 0.4508, 0.9142, 0.863], ["O", 0.4062, 0.2039, 0.1477], ["O", 0.4253, 0.9297, 0.1235], ["Y", 0.0754, 0.0353, 0.2649], ["Sr", 0.3081, 0.8184, 0.2668], ["O", 0.7426, 0.8304, 0.3042], ["O", 0.7944, 0.4372, 0.3101], ["Y", 0.2763, 0.2439, 0.2627], ["O", 0.1327, 0.0318, 0.5602], ["O", 0.2644, 0.4326, 0.2256], ["O", 0.4903, 0.4392, 0.8656], ["O", 0.8347, 0.2177, 0.5388], ["Sr", 0.2039, 0.2491, 0.5834], ["Y", 0.1731, 0.5391, 0.3573], ["O", 0.7784, 0.3996, 0.7975], ["O", 0.7584, 0.3123, 0.0815], ["O", 0.6632, 0.163, 0.3091], ["Y", 0.3176, 0.7729, 0.9073], ["O", 0.3772, 0.6289, 0.0571], ["O", 0.4162, 0.6671, 0.8124], ["Y", 0.8497, 0.4554, 0.9567], ["Y", 0.8081, 0.8993, 0.673], ["O", 0.9025, 0.1928, 0.9382], ["O", 0.1327, 0.1899, 0.1501], ["O", 0.545, 0.2331, 0.6489], ["O", 0.8844, 0.4936, 0.563]]}, "run_times": ["r²SCAN and HSE06 on the channel's crystal in our DFT code (8 atoms): 8 s on 16 vCPUs (Intel Xeon).", "melt, quench and vibrations of the glass with PET-MAD, 6 runs (101 atoms): 2,363 to 3,747 s each on 4 vCPUs (AMD EPYC).", "r²SCAN relaxation of the glass in our DFT code, 6 runs (101 atoms): 216 to 734 s each on 16 vCPUs (Intel Xeon).", "levels of the glass in our DFT code, once with HSE06 and twice with dielectric-dependent PBE0, 6 runs (101 atoms): 351 to 539 s each on 16 vCPUs (Intel Xeon).", "melt and quench of the insulator on the channel with PET-MAD, 10 runs (274 atoms): 1,150 to 2,114 s each on 16 vCPUs (AMD EPYC, Intel Xeon).", "r²SCAN relaxation of the stack in our DFT code, 10 runs (370 atoms): 335 to 698 s each on 16 vCPUs (Intel Xeon)."]}